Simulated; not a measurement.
{"formula": "MgGa6", "space_group": "P4/nbm", "property": "electric field gradients and quadrupole couplings", "method": {"name": "r²SCAN", "program": "dft", "known_error": "In our tests on 74 crystals, 83 quadrupole couplings of various elements lay typically 10% from the measured ones, and within 25% four times in five, though small ones can be far off."}, "notes": ["The gradients are for atoms at rest. Vzz is the tensor's principal value of largest size. A coupling is the size of eQVzz/h, for the isotope's tabulated quadrupole moment Q (Stone, IAEA, INDC(NDS)-0833, 2021). A site's number counts its element's sites in the structure's order."], "caution": "Some of these results are doubtful; see the notes after them.", "structure": {"origin_choice": 2, "cell": {"a": 6.012, "c": 7.245}, "sites": [["Mg", "2c", 0.75, 0.25, 0], ["Ga", "4g", 0.25, 0.25, 0.1694], ["Ga", "8m", 0.0832, 0.9168, 0.3526]], "relaxed_in": "r²SCAN", "starting_structure": "a calculated one, made by putting other elements into a structure from the Materials Project or the Crystallography Open Database and relaxing it with the learned potential PET-OMat"}, "values": {"sites": {"Mg": {"Vzz_1e21_V_per_m2": -1.09, "asymmetry": 0.0, "isotope": "25Mg", "quadrupole_coupling_size_MHz": 5.24, "highest_NQR_line_MHz": 1.57}, "Ga1": {"Vzz_1e21_V_per_m2": -3.18, "asymmetry": 0.0, "Vzz_axis": "along c (towards a neighbouring Ga)", "isotope": "69Ga", "quadrupole_coupling_size_MHz": 13.2, "highest_NQR_line_MHz": 6.58}, "Ga2": {"Vzz_1e21_V_per_m2": -6.19, "asymmetry": 0.67, "Vzz_axis": "at 12° to its shortest bond (to Ga)", "isotope": "69Ga", "quadrupole_coupling_size_MHz": 25.6, "highest_NQR_line_MHz": 13.7}}}, "ground_state": {"method": "r²SCAN", "program": "dft", "energy_above_hull_meV_per_atom": 61, "magnetic_order": "none"}, "notes_on_the_results": {"notes": ["By Löwdin's projections, Ga1's p orbital along the axis of Vzz holds 0.80 electrons, and the two across it 0.80 each on average; Ga2's p orbital along the axis of Vzz holds 0.80 electrons, and the two across it 0.60 each on average. These counts move charge from anions to cations, so they compare only between sites with like neighbours, and to about 0.03 electron. In our tests an imbalance of under 0.2 electron followed the gradient poorly.", "At Mg, a coarser mesh of k-points may change the gradient by up to a quarter, or by 0.04 × 10²¹ V/m² where it is small."]}, "run_times": {"this_property": ["r²SCAN single point with electric field gradients (14 atoms, 720 k-points): 12 s on 16 vCPUs (AMD EPYC).", "r²SCAN single point with electric field gradients (14 atoms, 320 k-points): 21 s on 4 vCPUs (AMD EPYC).", "r²SCAN single point (14 atoms, 320 k-points): 33 s on 4 vCPUs (AMD EPYC).", "Together these used 6.8 vCPU-minutes."]}}